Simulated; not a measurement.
{"series": "A molecule parts over two of the surface's atoms (the etchant: HX; the proton's relay: none; the surface: bare InAs(110); the earlier steps: 1 × HX on one In; the atoms to which its halves are drawn: In and As)", "what_changes": "the halogen X", "about": "These values are gathered from the members' own records, and the series may have further members that aren't given here. A pair of members is compared in the methods that have both. The methods disagree on it if two put it in opposite orders, each by more than any stated margin, and it's otherwise too close to tell if one is within that margin. Signs are counted likewise. A percentage is null where the mean size is within the margin. Agreement between methods doesn't show that they're right.", "quantities": [{"quantity": "the barrier from the lowest earlier minimum on the surface to the saddle, in eV", "methods_and_checks": ["Plane-wave PAW DFT on slabs in VASP 6.6.1, with no zero-point terms. A learned potential proposed the structures, r²SCAN+rVV10 converged them, and any other method is a single point on those. This sort of step hasn't been checked against measurements. Where 17 saddles from the same search were set against experiments, mostly for small molecules on silicon and metals, r²SCAN+rVV10's energy from the gas was off by 0.38 eV on average (70% of their mean size), and too low in 16. These checks, and any counts of repeated searches, are from calculations in our DFT code, another code. The quickest 26 of 28 steps that were searched afresh in both codes had the same sort of outcome, though in one a search found only a part of the path. Their r²SCAN+rVV10 barriers and other energies differed by a mean 0.018 eV (under 2%), and by at most 0.05 eV but for two reaction energies (0.13 and 0.28 eV), whose searches probably found different products. The other 2 weren't compared. RPBE has no dispersion term, so can put a state that dispersion binds, as it does a large adsorbed molecule, far too high. The methods' agreement is therefore also counted without it."], "members": [{"member": "F", "note": "Its own record lists a doubt. In its path's product the new halogen lies nearer to a second cation, In53.", "r²SCAN+rVV10": 0.99, "HSE06-D3(BJ)": 1.06, "rev-vdW-DF2": 0.91, "RPBE": 0.87}, {"member": "Cl", "note": "Its own record lists a doubt. On its path the gas has already split at other atoms by intermediate 1, at -1.10 eV in r²SCAN+rVV10, and the way on to the named cation is uphill. In its path's product the new halogen also bridges to a second cation, In50.", "r²SCAN+rVV10": 0.71, "HSE06-D3(BJ)": 0.83, "rev-vdW-DF2": 0.6, "RPBE": 0.58}, {"member": "Br", "note": "Only a later part of the step has a saddle. On its path the gas has already split at other atoms by the path's start, at -1.33 eV in r²SCAN+rVV10, and the way on to the named cation is uphill. In its path's product the new halogen also bridges to a second cation, In50."}], "agreement": {"margin": 0.03, "all methods but RPBE": {"on_each_member's_sign": {"agree": 2, "disagree": 0}, "on_each_pair's_order": {"agree": 1, "disagree": 0}}, "all methods": {"on_each_member's_sign": {"agree": 2, "disagree": 0}, "on_each_pair's_order": {"agree": 1, "disagree": 0}}, "HSE06-D3(BJ) against r²SCAN+rVV10": {"on_each_member's_sign": {"agree": 2, "disagree": 0}, "on_each_pair's_order": {"agree": 1, "disagree": 0}, "mean_difference": 0.095, "mean_absolute_difference_as_percent_of_the_mean_size": 11.2, "mean_absolute_difference_in_changes_between_members_as_percent_of_their_mean_size": 17.9}, "rev-vdW-DF2 against r²SCAN+rVV10": {"on_each_member's_sign": {"agree": 2, "disagree": 0}, "on_each_pair's_order": {"agree": 1, "disagree": 0}, "mean_difference": -0.095, "mean_absolute_difference_as_percent_of_the_mean_size": 11.2, "mean_absolute_difference_in_changes_between_members_as_percent_of_their_mean_size": 10.7}, "RPBE against r²SCAN+rVV10": {"on_each_member's_sign": {"agree": 2, "disagree": 0}, "on_each_pair's_order": {"agree": 1, "disagree": 0}, "mean_difference": -0.125, "mean_absolute_difference_as_percent_of_the_mean_size": 14.7, "mean_absolute_difference_in_changes_between_members_as_percent_of_their_mean_size": 3.6}}}, {"quantity": "the largest rise on the whole way from the reactants to the products, any desorption included, in eV", "methods_and_checks": ["Plane-wave PAW DFT on slabs in VASP 6.6.1, with no zero-point terms. A learned potential proposed the structures, r²SCAN+rVV10 converged them, and any other method is a single point on those. This sort of step hasn't been checked against measurements. Where 17 saddles from the same search were set against experiments, mostly for small molecules on silicon and metals, r²SCAN+rVV10's energy from the gas was off by 0.38 eV on average (70% of their mean size), and too low in 16. These checks, and any counts of repeated searches, are from calculations in our DFT code, another code. The quickest 26 of 28 steps that were searched afresh in both codes had the same sort of outcome, though in one a search found only a part of the path. Their r²SCAN+rVV10 barriers and other energies differed by a mean 0.018 eV (under 2%), and by at most 0.05 eV but for two reaction energies (0.13 and 0.28 eV), whose searches probably found different products. The other 2 weren't compared. RPBE has no dispersion term, so can put a state that dispersion binds, as it does a large adsorbed molecule, far too high. The methods' agreement is therefore also counted without it."], "members": [{"member": "F", "note": "Its own record lists a doubt. In its path's product the new halogen lies nearer to a second cation, In53.", "r²SCAN+rVV10": 0.99, "HSE06-D3(BJ)": 1.06, "rev-vdW-DF2": 0.91, "RPBE": 0.87}, {"member": "Cl", "note": "Its own record lists a doubt. On its path the gas has already split at other atoms by intermediate 1, at -1.10 eV in r²SCAN+rVV10, and the way on to the named cation is uphill. In its path's product the new halogen also bridges to a second cation, In50.", "r²SCAN+rVV10": 0.71, "HSE06-D3(BJ)": 0.83, "rev-vdW-DF2": 0.6, "RPBE": 0.58}, {"member": "Br", "note": "Only a later part of the step has a saddle. On its path the gas has already split at other atoms by the path's start, at -1.33 eV in r²SCAN+rVV10, and the way on to the named cation is uphill. In its path's product the new halogen also bridges to a second cation, In50."}], "agreement": {"margin": 0.03, "all methods but RPBE": {"on_each_member's_sign": {"agree": 2, "disagree": 0}, "on_each_pair's_order": {"agree": 1, "disagree": 0}}, "all methods": {"on_each_member's_sign": {"agree": 2, "disagree": 0}, "on_each_pair's_order": {"agree": 1, "disagree": 0}}, "HSE06-D3(BJ) against r²SCAN+rVV10": {"on_each_member's_sign": {"agree": 2, "disagree": 0}, "on_each_pair's_order": {"agree": 1, "disagree": 0}, "mean_difference": 0.095, "mean_absolute_difference_as_percent_of_the_mean_size": 11.2, "mean_absolute_difference_in_changes_between_members_as_percent_of_their_mean_size": 17.9}, "rev-vdW-DF2 against r²SCAN+rVV10": {"on_each_member's_sign": {"agree": 2, "disagree": 0}, "on_each_pair's_order": {"agree": 1, "disagree": 0}, "mean_difference": -0.095, "mean_absolute_difference_as_percent_of_the_mean_size": 11.2, "mean_absolute_difference_in_changes_between_members_as_percent_of_their_mean_size": 10.7}, "RPBE against r²SCAN+rVV10": {"on_each_member's_sign": {"agree": 2, "disagree": 0}, "on_each_pair's_order": {"agree": 1, "disagree": 0}, "mean_difference": -0.125, "mean_absolute_difference_as_percent_of_the_mean_size": 14.7, "mean_absolute_difference_in_changes_between_members_as_percent_of_their_mean_size": 3.6}}}, {"quantity": "the saddle's energy from the gas, in eV", "methods_and_checks": ["Plane-wave PAW DFT on slabs in VASP 6.6.1, with no zero-point terms. A learned potential proposed the structures, r²SCAN+rVV10 converged them, and any other method is a single point on those. This sort of step hasn't been checked against measurements. Where 17 saddles from the same search were set against experiments, mostly for small molecules on silicon and metals, r²SCAN+rVV10's energy from the gas was off by 0.38 eV on average (70% of their mean size), and too low in 16. These checks, and any counts of repeated searches, are from calculations in our DFT code, another code. The quickest 26 of 28 steps that were searched afresh in both codes had the same sort of outcome, though in one a search found only a part of the path. Their r²SCAN+rVV10 barriers and other energies differed by a mean 0.018 eV (under 2%), and by at most 0.05 eV but for two reaction energies (0.13 and 0.28 eV), whose searches probably found different products. The other 2 weren't compared. RPBE has no dispersion term, so can put a state that dispersion binds, as it does a large adsorbed molecule, far too high. The methods' agreement is therefore also counted without it."], "members": [{"member": "F", "note": "Its own record lists a doubt. In its path's product the new halogen lies nearer to a second cation, In53.", "r²SCAN+rVV10": -0.19, "HSE06-D3(BJ)": 0.02, "rev-vdW-DF2": -0.14, "RPBE": 0.21}, {"member": "Cl", "note": "Its own record lists a doubt. On its path the gas has already split at other atoms by intermediate 1, at -1.10 eV in r²SCAN+rVV10, and the way on to the named cation is uphill. In its path's product the new halogen also bridges to a second cation, In50.", "r²SCAN+rVV10": -0.39, "HSE06-D3(BJ)": -0.31, "rev-vdW-DF2": -0.34, "RPBE": 0.01}, {"member": "Br", "note": "Only a later part of the step has a saddle. On its path the gas has already split at other atoms by the path's start, at -1.33 eV in r²SCAN+rVV10, and the way on to the named cation is uphill. In its path's product the new halogen also bridges to a second cation, In50."}], "agreement": {"margin": 0.03, "all methods but RPBE": {"on_each_member's_sign": {"agree": 1, "disagree": 0, "too_close_to_tell": 1}, "on_each_pair's_order": {"agree": 1, "disagree": 0}}, "all methods": {"on_each_member's_sign": {"agree": 0, "disagree": 1, "too_close_to_tell": 1}, "on_each_pair's_order": {"agree": 1, "disagree": 0}}, "HSE06-D3(BJ) against r²SCAN+rVV10": {"on_each_member's_sign": {"agree": 1, "disagree": 0, "too_close_to_tell": 1}, "on_each_pair's_order": {"agree": 1, "disagree": 0}, "mean_difference": 0.145, "mean_absolute_difference_as_percent_of_the_mean_size": 50.0, "mean_absolute_difference_in_changes_between_members_as_percent_of_their_mean_size": 65.0}, "rev-vdW-DF2 against r²SCAN+rVV10": {"on_each_member's_sign": {"agree": 2, "disagree": 0}, "on_each_pair's_order": {"agree": 1, "disagree": 0}, "mean_difference": 0.05, "mean_absolute_difference_as_percent_of_the_mean_size": 17.2, "mean_absolute_difference_in_changes_between_members_as_percent_of_their_mean_size": 0.0}, "RPBE against r²SCAN+rVV10": {"on_each_member's_sign": {"agree": 0, "disagree": 1, "too_close_to_tell": 1}, "on_each_pair's_order": {"agree": 1, "disagree": 0}, "mean_difference": 0.4, "mean_absolute_difference_as_percent_of_the_mean_size": 137.9, "mean_absolute_difference_in_changes_between_members_as_percent_of_their_mean_size": 0.0}}}, {"quantity": "the adsorption energy, in eV", "methods_and_checks": ["Plane-wave PAW DFT on slabs in VASP 6.6.1, with no zero-point terms. A learned potential proposed the structures, r²SCAN+rVV10 converged them, and any other method is a single point on those. This sort of step hasn't been checked against measurements. Where 17 saddles from the same search were set against experiments, mostly for small molecules on silicon and metals, r²SCAN+rVV10's energy from the gas was off by 0.38 eV on average (70% of their mean size), and too low in 16. These checks, and any counts of repeated searches, are from calculations in our DFT code, another code. The quickest 26 of 28 steps that were searched afresh in both codes had the same sort of outcome, though in one a search found only a part of the path. Their r²SCAN+rVV10 barriers and other energies differed by a mean 0.018 eV (under 2%), and by at most 0.05 eV but for two reaction energies (0.13 and 0.28 eV), whose searches probably found different products. The other 2 weren't compared. RPBE has no dispersion term, so can put a state that dispersion binds, as it does a large adsorbed molecule, far too high. The methods' agreement is therefore also counted without it."], "members": [{"member": "F", "note": "Its own record lists a doubt. In its path's product the new halogen lies nearer to a second cation, In53.", "r²SCAN+rVV10": -1.18, "HSE06-D3(BJ)": -1.03, "rev-vdW-DF2": -1.05, "RPBE": -0.66}, {"member": "Cl", "note": "Its own record lists a doubt. On its path the gas has already split at other atoms by intermediate 1, at -1.10 eV in r²SCAN+rVV10, and the way on to the named cation is uphill. In its path's product the new halogen also bridges to a second cation, In50.", "r²SCAN+rVV10": -0.75, "HSE06-D3(BJ)": -0.72, "rev-vdW-DF2": -0.68, "RPBE": -0.2}, {"member": "Br", "note": "Its own record lists a doubt. Its path starts with one bond already parted, for which no saddle was located. On its path the gas has already split at other atoms by the path's start, at -1.33 eV in r²SCAN+rVV10, and the way on to the named cation is uphill. In its path's product the new halogen also bridges to a second cation, In50.", "r²SCAN+rVV10": -0.81, "HSE06-D3(BJ)": -0.83, "rev-vdW-DF2": -0.75, "RPBE": -0.24}], "agreement": {"margin": 0.03, "all methods but RPBE": {"on_each_member's_sign": {"agree": 3, "disagree": 0}, "on_each_pair's_order": {"agree": 3, "disagree": 0}}, "all methods": {"on_each_member's_sign": {"agree": 3, "disagree": 0}, "on_each_pair's_order": {"agree": 3, "disagree": 0}}, "HSE06-D3(BJ) against r²SCAN+rVV10": {"on_each_member's_sign": {"agree": 3, "disagree": 0}, "on_each_pair's_order": {"agree": 3, "disagree": 0}, "mean_difference": 0.0533, "mean_absolute_difference_as_percent_of_the_mean_size": 7.3, "mean_absolute_difference_in_changes_between_members_as_percent_of_their_mean_size": 39.5}, "rev-vdW-DF2 against r²SCAN+rVV10": {"on_each_member's_sign": {"agree": 3, "disagree": 0}, "on_each_pair's_order": {"agree": 3, "disagree": 0}, "mean_difference": 0.0867, "mean_absolute_difference_as_percent_of_the_mean_size": 9.5, "mean_absolute_difference_in_changes_between_members_as_percent_of_their_mean_size": 16.3}, "RPBE against r²SCAN+rVV10": {"on_each_member's_sign": {"agree": 3, "disagree": 0}, "on_each_pair's_order": {"agree": 3, "disagree": 0}, "mean_difference": 0.547, "mean_absolute_difference_as_percent_of_the_mean_size": 59.9, "mean_absolute_difference_in_changes_between_members_as_percent_of_their_mean_size": 11.6}}}, {"quantity": "the reaction energy, in eV", "methods_and_checks": ["Plane-wave PAW DFT on slabs in VASP 6.6.1, with no zero-point terms. A learned potential proposed the structures, r²SCAN+rVV10 converged them, and any other method is a single point on those. This sort of step hasn't been checked against measurements. Where 17 saddles from the same search were set against experiments, mostly for small molecules on silicon and metals, r²SCAN+rVV10's energy from the gas was off by 0.38 eV on average (70% of their mean size), and too low in 16. These checks, and any counts of repeated searches, are from calculations in our DFT code, another code. The quickest 26 of 28 steps that were searched afresh in both codes had the same sort of outcome, though in one a search found only a part of the path. Their r²SCAN+rVV10 barriers and other energies differed by a mean 0.018 eV (under 2%), and by at most 0.05 eV but for two reaction energies (0.13 and 0.28 eV), whose searches probably found different products. The other 2 weren't compared. RPBE has no dispersion term, so can put a state that dispersion binds, as it does a large adsorbed molecule, far too high. The methods' agreement is therefore also counted without it."], "members": [{"member": "F", "note": "Its own record lists a doubt. In its path's product the new halogen lies nearer to a second cation, In53. Its path ends as *InF–F + H (on 1 As), where F63 is shared with In53.", "r²SCAN+rVV10": -0.49, "HSE06-D3(BJ)": -0.24, "rev-vdW-DF2": -0.38, "RPBE": -0.02}, {"member": "Cl", "note": "Its own record lists a doubt. On its path the gas has already split at other atoms by intermediate 1, at -1.10 eV in r²SCAN+rVV10, and the way on to the named cation is uphill. In its path's product the new halogen also bridges to a second cation, In50. Its path ends as *InCl–Cl + H (on 1 As), where Cl63 is shared with In50.", "r²SCAN+rVV10": -0.47, "HSE06-D3(BJ)": -0.33, "rev-vdW-DF2": -0.42, "RPBE": -0.15}, {"member": "Br", "note": "Its own record lists a doubt. On its path the gas has already split at other atoms by the path's start, at -1.33 eV in r²SCAN+rVV10, and the way on to the named cation is uphill. In its path's product the new halogen also bridges to a second cation, In50. Its path ends as *InBr–Br + H (on 1 As), where Br63 is shared with In50.", "r²SCAN+rVV10": -0.7, "HSE06-D3(BJ)": -0.61, "rev-vdW-DF2": -0.65, "RPBE": -0.38}], "agreement": {"margin": 0.03, "all methods but RPBE": {"on_each_member's_sign": {"agree": 3, "disagree": 0}, "on_each_pair's_order": {"agree": 2, "disagree": 0, "too_close_to_tell": 1}}, "all methods": {"on_each_member's_sign": {"agree": 2, "disagree": 0, "too_close_to_tell": 1}, "on_each_pair's_order": {"agree": 2, "disagree": 0, "too_close_to_tell": 1}}, "HSE06-D3(BJ) against r²SCAN+rVV10": {"on_each_member's_sign": {"agree": 3, "disagree": 0}, "on_each_pair's_order": {"agree": 2, "disagree": 0, "too_close_to_tell": 1}, "mean_difference": 0.16, "mean_absolute_difference_as_percent_of_the_mean_size": 28.9, "mean_absolute_difference_in_changes_between_members_as_percent_of_their_mean_size": 69.6}, "rev-vdW-DF2 against r²SCAN+rVV10": {"on_each_member's_sign": {"agree": 3, "disagree": 0}, "on_each_pair's_order": {"agree": 2, "disagree": 0, "too_close_to_tell": 1}, "mean_difference": 0.07, "mean_absolute_difference_as_percent_of_the_mean_size": 12.7, "mean_absolute_difference_in_changes_between_members_as_percent_of_their_mean_size": 26.1}, "RPBE against r²SCAN+rVV10": {"on_each_member's_sign": {"agree": 2, "disagree": 0, "too_close_to_tell": 1}, "on_each_pair's_order": {"agree": 2, "disagree": 0, "too_close_to_tell": 1}, "mean_difference": 0.37, "mean_absolute_difference_as_percent_of_the_mean_size": 66.9, "mean_absolute_difference_in_changes_between_members_as_percent_of_their_mean_size": 65.2}}}]}